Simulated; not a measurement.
{"series": "The ions of MoCpFₙ, in the gas", "what_changes": "the number of F ligands, n", "about": "These values are gathered from the members' own records, and the series may have further members that aren't given here. A pair of members is compared in the methods that have both. The methods disagree on it if two put it in opposite orders, each by more than any stated margin, and it's otherwise too close to tell if one is within that margin. Signs are counted likewise. A percentage is null where the mean size is within the margin. Agreement between methods doesn't show that they're right.", "quantities": [{"quantity": "the vertical ionisation energy, in eV", "methods_and_checks": ["Single points in PySCF, in a triple-zeta basis with diffuse functions (quadruple zeta for CCSD(T)), on ωB97X-D3(BJ) structures, with a shared spin–orbit shift and, unless the value is vertical, zero-point energy. A member may never have been made. The check that follows covers only the members that are marked as within it. On 24 measured vertical ionisation energies of transition metals' compounds (d⁰ and d¹⁰ halides and oxides, metallocenes and two carbonyls), ωB97M-V is off by a mean of 0.22 eV (2.3%), which passes the limit of 5% that was set beforehand, as do its trends."], "members": [{"member": "MoCp", "note": "It's within the check.", "ωB97M-V": 6.14, "PBE0-D3(BJ)": 6.13, "r²SCAN-D4": 6.2, "B2GP-PLYP-D3(BJ)": 6.09, "CCSD(T)": 6.18}, {"member": "MoCpF", "ωB97M-V": 6.82, "PBE0-D3(BJ)": 6.71, "r²SCAN-D4": 6.69, "B2GP-PLYP-D3(BJ)": 6.8, "CCSD(T)": 6.83}, {"member": "MoCpF2", "note": "The methods disagree on the spin of MoCpF2: the doublet is lower in ωB97M-V, by up to 0.04 eV. The relaxed MoCpF2 is taken as the quartet in every method. ", "ωB97M-V": 7.75, "PBE0-D3(BJ)": 7.72, "r²SCAN-D4": 7.54, "B2GP-PLYP-D3(BJ)": 7.63, "CCSD(T)": 7.73}], "agreement": {"margin": 0.05, "all methods": {"on_each_member's_sign": {"agree": 3, "disagree": 0}, "on_each_pair's_order": {"agree": 3, "disagree": 0}}, "PBE0-D3(BJ) against ωB97M-V": {"on_each_member's_sign": {"agree": 3, "disagree": 0}, "on_each_pair's_order": {"agree": 3, "disagree": 0}, "mean_difference": -0.05, "mean_absolute_difference_as_percent_of_the_mean_size": 0.7, "mean_absolute_difference_in_changes_between_members_as_percent_of_their_mean_size": 6.2}, "r²SCAN-D4 against ωB97M-V": {"on_each_member's_sign": {"agree": 3, "disagree": 0}, "on_each_pair's_order": {"agree": 3, "disagree": 0}, "mean_difference": -0.0933, "mean_absolute_difference_as_percent_of_the_mean_size": 1.9, "mean_absolute_difference_in_changes_between_members_as_percent_of_their_mean_size": 16.8}, "B2GP-PLYP-D3(BJ) against ωB97M-V": {"on_each_member's_sign": {"agree": 3, "disagree": 0}, "on_each_pair's_order": {"agree": 3, "disagree": 0}, "mean_difference": -0.0633, "mean_absolute_difference_as_percent_of_the_mean_size": 0.9, "mean_absolute_difference_in_changes_between_members_as_percent_of_their_mean_size": 6.2}, "CCSD(T) against ωB97M-V": {"on_each_member's_sign": {"agree": 3, "disagree": 0}, "on_each_pair's_order": {"agree": 3, "disagree": 0}, "mean_difference": 0.01, "mean_absolute_difference_as_percent_of_the_mean_size": 0.3, "mean_absolute_difference_in_changes_between_members_as_percent_of_their_mean_size": 3.7}}}, {"quantity": "the adiabatic ionisation energy, in eV", "methods_and_checks": ["Single points in PySCF, in a triple-zeta basis with diffuse functions (quadruple zeta for CCSD(T)), on ωB97X-D3(BJ) structures, with a shared spin–orbit shift and, unless the value is vertical, zero-point energy. A member may never have been made. Each ion has the lowest form that any start reached. Other isomers weren't searched for, and may lie lower. The check that follows covers only the members that are marked as within it. On 23 measured adiabatic ionisation energies of transition metals' compounds (small oxides, carbonyls, Cp compounds and three monofluorides), ωB97M-V is off by a mean of 0.22 eV (2.9%), which passes the limit of 5% that was set beforehand, as do its trends."], "members": [{"member": "MoCp", "note": "It's within the check.", "ωB97M-V": 5.75, "PBE0-D3(BJ)": 5.79, "r²SCAN-D4": 5.93, "B2GP-PLYP-D3(BJ)": 5.63, "CCSD(T)": 5.77}, {"member": "MoCpF", "ωB97M-V": 6.69, "PBE0-D3(BJ)": 6.58, "r²SCAN-D4": 6.55, "B2GP-PLYP-D3(BJ)": 6.66, "CCSD(T)": 6.69}, {"member": "MoCpF2", "note": "The methods disagree on the spin of MoCpF2: the doublet is lower in ωB97M-V, by up to 0.04 eV. The relaxed MoCpF2 is taken as the quartet in every method. Its own record has more doubts.", "ωB97M-V": 7.09, "PBE0-D3(BJ)": 7.05, "r²SCAN-D4": 6.93, "B2GP-PLYP-D3(BJ)": 7.02, "CCSD(T)": 7.09}], "agreement": {"margin": 0.05, "all methods": {"on_each_member's_sign": {"agree": 3, "disagree": 0}, "on_each_pair's_order": {"agree": 3, "disagree": 0}}, "PBE0-D3(BJ) against ωB97M-V": {"on_each_member's_sign": {"agree": 3, "disagree": 0}, "on_each_pair's_order": {"agree": 3, "disagree": 0}, "mean_difference": -0.0367, "mean_absolute_difference_as_percent_of_the_mean_size": 1.0, "mean_absolute_difference_in_changes_between_members_as_percent_of_their_mean_size": 11.2}, "r²SCAN-D4 against ωB97M-V": {"on_each_member's_sign": {"agree": 3, "disagree": 0}, "on_each_pair's_order": {"agree": 3, "disagree": 0}, "mean_difference": -0.04, "mean_absolute_difference_as_percent_of_the_mean_size": 2.5, "mean_absolute_difference_in_changes_between_members_as_percent_of_their_mean_size": 25.4}, "B2GP-PLYP-D3(BJ) against ωB97M-V": {"on_each_member's_sign": {"agree": 3, "disagree": 0}, "on_each_pair's_order": {"agree": 3, "disagree": 0}, "mean_difference": -0.0733, "mean_absolute_difference_as_percent_of_the_mean_size": 1.1, "mean_absolute_difference_in_changes_between_members_as_percent_of_their_mean_size": 6.7}, "CCSD(T) against ωB97M-V": {"on_each_member's_sign": {"agree": 3, "disagree": 0}, "on_each_pair's_order": {"agree": 3, "disagree": 0}, "mean_difference": 0.00667, "mean_absolute_difference_as_percent_of_the_mean_size": 0.1, "mean_absolute_difference_in_changes_between_members_as_percent_of_their_mean_size": 1.5}}}, {"quantity": "the adiabatic electron affinity, in eV", "methods_and_checks": ["Single points in PySCF, in a triple-zeta basis with diffuse functions (quadruple zeta for CCSD(T)), on ωB97X-D3(BJ) structures, with a shared spin–orbit shift and, unless the value is vertical, zero-point energy. A member may never have been made. Each ion has the lowest form that any start reached. Other isomers weren't searched for, and may lie lower. The check that follows covers only the members that are marked as within it. On 36 measured adiabatic electron affinities of transition metals' compounds (mostly oxides and carbonyls, with only two halides), ωB97M-V is off by a mean of 0.20 eV (9.8%), which passes the limit of 12% that was set beforehand, as do its trends."], "members": [{"member": "MoCp", "note": "It's within the check.", "ωB97M-V": 0.94, "PBE0-D3(BJ)": 0.97, "r²SCAN-D4": 1.06, "B2GP-PLYP-D3(BJ)": 0.95, "CCSD(T)": 1.12}, {"member": "MoCpF", "note": "In the reference determinant of B2GP-PLYP-D3(BJ), MoCpF⁻ is a mixture of spins (⟨S²⟩ is 0.96, against 0.75 for a pure doublet), which makes B2GP-PLYP-D3(BJ) less sure.", "ωB97M-V": 0.54, "PBE0-D3(BJ)": 0.39, "r²SCAN-D4": 0.43, "B2GP-PLYP-D3(BJ)": 0.61, "CCSD(T)": 0.7}, {"member": "MoCpF2", "note": "The methods disagree on the spin of MoCpF2: the doublet is lower in ωB97M-V, by up to 0.04 eV. The relaxed MoCpF2 is taken as the quartet in every method. ", "ωB97M-V": 1.33, "PBE0-D3(BJ)": 1.2, "r²SCAN-D4": 1.22, "B2GP-PLYP-D3(BJ)": 1.34, "CCSD(T)": 1.42}], "agreement": {"margin": 0.05, "all methods": {"on_each_member's_sign": {"agree": 3, "disagree": 0}, "on_each_pair's_order": {"agree": 3, "disagree": 0}}, "PBE0-D3(BJ) against ωB97M-V": {"on_each_member's_sign": {"agree": 3, "disagree": 0}, "on_each_pair's_order": {"agree": 3, "disagree": 0}, "mean_difference": -0.0833, "mean_absolute_difference_as_percent_of_the_mean_size": 11.0, "mean_absolute_difference_in_changes_between_members_as_percent_of_their_mean_size": 22.8}, "r²SCAN-D4 against ωB97M-V": {"on_each_member's_sign": {"agree": 3, "disagree": 0}, "on_each_pair's_order": {"agree": 3, "disagree": 0}, "mean_difference": -0.0333, "mean_absolute_difference_as_percent_of_the_mean_size": 12.1, "mean_absolute_difference_in_changes_between_members_as_percent_of_their_mean_size": 29.1}, "B2GP-PLYP-D3(BJ) against ωB97M-V": {"on_each_member's_sign": {"agree": 3, "disagree": 0}, "on_each_pair's_order": {"agree": 3, "disagree": 0}, "mean_difference": 0.03, "mean_absolute_difference_as_percent_of_the_mean_size": 3.2, "mean_absolute_difference_in_changes_between_members_as_percent_of_their_mean_size": 7.6}, "CCSD(T) against ωB97M-V": {"on_each_member's_sign": {"agree": 3, "disagree": 0}, "on_each_pair's_order": {"agree": 3, "disagree": 0}, "mean_difference": 0.143, "mean_absolute_difference_as_percent_of_the_mean_size": 15.3, "mean_absolute_difference_in_changes_between_members_as_percent_of_their_mean_size": 11.4}}}, {"quantity": "the peak of the total cross section for ionisation by electrons, in Å²", "methods_and_checks": ["The binary-encounter-Bethe (BEB) model, on PySCF's Hartree–Fock orbitals with its threshold moved to DFT's ionisation energy, or on G₀W₀'s levels from ωB97X-D3(BJ). Both have core potentials beyond Ne. On 1 measured peak cross section of a transition metal's compound, BEB on Hartree–Fock's levels is off by 0.30 Å² (2.0%), but that is too few to judge."], "members": [{"member": "MoCp", "BEB on Hartree–Fock's levels": 16.8, "BEB on G₀W₀'s levels": 20.1}, {"member": "MoCpF", "BEB on Hartree–Fock's levels": 16.3, "BEB on G₀W₀'s levels": 19.3}, {"member": "MoCpF2", "note": "The methods disagree on the spin of MoCpF2: the doublet is lower in ωB97M-V, by up to 0.04 eV. The relaxed MoCpF2 is taken as the quartet in every method. ", "BEB on Hartree–Fock's levels": 15.7, "BEB on G₀W₀'s levels": 18.8}], "agreement": {"BEB on G₀W₀'s levels against BEB on Hartree–Fock's levels": {"on_each_member's_sign": {"agree": 3, "disagree": 0}, "on_each_pair's_order": {"agree": 3, "disagree": 0}, "mean_difference": 3.13, "mean_absolute_difference_as_percent_of_the_mean_size": 19.3, "mean_absolute_difference_in_changes_between_members_as_percent_of_their_mean_size": 27.3}}}, {"quantity": "the mean static electronic polarisability, in Å³", "methods_and_checks": ["ωB97M-V without its VV10 term, in PySCF, with all electrons in x2c-TZVPPall and diffuse functions. The polarisability is the electronic part alone, from the dipole in small static fields. The check that follows covers only the members that are marked as within it. On 16 measured polarisabilities (of hydrides, halides, three metallocenes and OsO4), ωB97M-V is off by a mean of 0.31 Å³ (3.6%), which passes the limit of 6% that was set beforehand, as do its trends."], "members": [{"member": "MoCp", "note": "It has no value, since the dipole didn't change linearly with the field."}, {"member": "MoCpF", "ωB97M-V": 13.0}, {"member": "MoCpF2", "note": "The methods disagree on the spin of MoCpF2: the doublet is lower in ωB97M-V, by up to 0.04 eV. The relaxed MoCpF2 is taken as the quartet in every method. ", "ωB97M-V": 12.8}]}]}